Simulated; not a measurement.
{"step": "NH3* + I* → NH2* + HI*", "covered_by": "I*, 7 in the cell, or 6.2 a nm²", "face": "Mo(110)", "about": "Part of a network of reactions for the thermal atomic layer deposition of Mo on itself. The slab was cut from the crystal at rev-vdW-DF2's lattice (a = 3.149 Å), and is 6.7 Å thick, with its lowest 50% of atoms held. In rev-vdW-DF2's tests of this slab with Cl, CO and an adatom, a finer k-mesh than the energies' moved an energy of adsorption by up to 0.03 eV (1.5%), a wider cell (where the site was the same) by 0.02 eV (0.8%), and more held layers by 0.02 eV (0.9%), where the percentages are of those energies' mean size. ", "method": "Plane-wave PAW DFT in our DFT code. rev-vdW-DF2 made the structures and vibrations, from starts that learned potentials proposed, and r²SCAN+rVV10, optB88-vdW and RPBE are single points on those structures. optB88-vdW is close kin to rev-vdW-DF2, so their agreement shows little. RPBE has no dispersion, so it binds large fragments too weakly, to the slab and to each other. A star marks what is adsorbed. Energies are electronic, with no zero-point energy unless they say so. PET-MAD ran with D3 dispersion. The slab is Mo64, with its lowest 32 atoms held, in a cell of 1.12 nm² by 25 Å, with a dipole correction. Its k-mesh is 2×2 shifted for structures and 3×3 for energies, which are extrapolated from a Gaussian smearing of 0.2 eV. Each energy had a search for lower electronic states. rev-vdW-DF2's also tested for a magnet, and the other methods have spin only where it found one. In a bond or a structure the slab's atoms are marked (s) and the layer's (l), and z is from the slab's highest atom under the layer alone. Atoms count as bonded within 1.22 times the sum of their covalent radii plus 0.1 Å, and hollows of different stacking aren't told apart. Wavenumbers are with the slab held still, so by the reduced mass the stretch of a bond to one of its atoms is too low, by up to about half where that atom is much the lighter. The layer is held still too, so the stretch of a heavy atom's bond to one of its light atoms can be several times too low. The layer's copies are spectators, and whatever the equation names is added to them. Every structure has that same count, which stay whole on the slab but are arranged anew, and its energy is taken against the layer alone, as its own search arranged it, which needn't be the lowest way. What is added can squeeze the spectators into the rest of a small cell, which can cost more than on a wide face at this coverage. Only a metal atom that is added, bare or in a complex, may bond to spectators, and not if one of its ligands is their like. Any other bond to one counts as another species, and so as another step. Whether such a layer would form, or last at a process's temperature, isn't tested here. Each reactant and product is at its lowest found, in a cell of its own with the whole layer.", "the_layer_alone_in_rev-vdW-DF2": {"copies_by_their_bonds": {"I to 3 Mo": 6, "I to 4 Mo": 1}}, "search": "The learned potential PET-MAD began 18 scans and 40 guesses with the bonds half made, tried tops in 32 further arrangements of the spectators, and refined the lowest. DFT tried 2 of its lowest paths, and a lower one may exist. Moves between sites, of the spectators too, are taken to be faster than the step.", "known_errors": ["Against 15 barriers of small molecules on Ru, Rh, Ir and NiAl, derived from measurements (three are those of functionals that match molecular beams, one of them RPBE), the mean absolute error was 0.41 eV (46% of the mean size) in rev-vdW-DF2, 0.50 (55%) in r²SCAN+rVV10, 0.35 (39%) in optB88-vdW and 0.16 (18%) in RPBE. On average rev-vdW-DF2 put the 7 from the gas 0.56 eV (77%) too low, the 5 splittings on the surface 0.29 eV (31%) too low and the 3 recombinations 0.28 eV (22%) too high. In rev-vdW-DF2, 29 differences between them of over 0.2 eV (0.87 on average) were 58% off, and 86% had the right sign. So rev-vdW-DF2 missed our pass mark (0.2 eV and 25%, with differences under 50% off and 85% right in sign). RPBE met it. Trends between faces are barely tested. No measured case had a halogen, a precursor or a large ligand, or was on Mo or a silicide.", "That check is of clean faces. Among spectators only two values were checked, water's binding among O on Ru and CO's barrier to burning among O on Rh (with 0.44 of a layer, against the measured 0.5), and the mean absolute error was 0.18 eV (20% of the mean size) in rev-vdW-DF2, 0.33 (37%) in r²SCAN+rVV10, 0.18 (21%) in optB88-vdW and 0.27 (30%) in RPBE. These are too few for a pass.", "A lower arrangement may exist. A fragment that is no step's reactant has seldom had such a start.", "Of 161 random states and tops on covered faces, a search twice as long from another seed found one lower by over 0.1 eV for 29 (18%), by 1.12 eV at most, and only a higher one for 25. It found one for 1 of the 2 that had none.", "In 14 random cases with no spin in the narrower cells, VASP's r²SCAN+rVV10 gave the saddles' heights over their two ends within 0.008 eV of this program's on average (1.0% of their mean size), and 0.04 eV at worst."], "outcome": "The top is a saddle that was converged on DFT's forces, with a negative curvature along its mode. DFT relaxations from its two sides gave the structures before and after it. Those could stop at 0.05 eV/Å, so either may be a shelf and no true minimum.", "top_above_the_reactants_eV": {"covered": {"rev-vdW-DF2": 1.91, "r²SCAN+rVV10": 2.01, "optB88-vdW": 1.88, "RPBE": 1.54, "range": "0.47 eV, 26% of their mean size (0.13 eV without RPBE)"}}, "top_above_the_products_eV": {"covered": {"rev-vdW-DF2": 0.36, "r²SCAN+rVV10": 0.31, "optB88-vdW": 0.3, "RPBE": -0.09, "range": "0.45 eV, 170% of their mean size (0.06 eV without RPBE)"}}, "reaction_energy_eV": {"covered": {"rev-vdW-DF2": 1.55, "r²SCAN+rVV10": 1.7, "optB88-vdW": 1.58, "RPBE": 1.63, "range": "0.15 eV, 9% of their mean size (0.15 eV without RPBE)", "signs": "agree"}, "clean": {"rev-vdW-DF2": 1.61, "r²SCAN+rVV10": 1.76, "optB88-vdW": 1.62, "RPBE": 1.72}}, "rates": {"about": "By transition-state theory, at kT/h over the highest in free energy of the top and the two sides, with no tunnelling, diffusion or count of equivalent paths. Where two fragments meet, a constant is per site, and is to be multiplied by both coverages. The adsorbate's atoms vibrate harmonically on a rigid slab, with imaginary modes and those under 50 cm⁻¹ raised to that, which understates the entropy of what is loosely bound. They leave out the layer's own vibrations and the entropy of its arrangements.", "°C": [200, 300, 400], "forward": {"rev-vdW-DF2_zero_point_change_to_the_top_eV": -0.19, "rev-vdW-DF2_prefactor_over_the_top_at_300_°C_per_s": "6.3e+12", "log10_rate_constant_per_s": {"rev-vdW-DF2": [-5.5, -2.3, 0.0], "r²SCAN+rVV10": [-6.6, -3.2, -0.8], "optB88-vdW": [-5.2, -2.1, 0.2], "RPBE": [-2.8, -0.1, 1.9], "range": [3.8, 3.1, 2.7], "range_without_RPBE": [1.4, 1.1, 1.0]}}, "backward": {"rev-vdW-DF2_zero_point_change_to_the_top_eV": -0.01, "rev-vdW-DF2_prefactor_over_the_top_at_300_°C_per_s": "1.6e+13", "log10_rate_constant_per_s": {"rev-vdW-DF2": [9.5, 10.1, 10.6], "r²SCAN+rVV10": [10.0, 10.6, 11.0], "optB88-vdW": [10.0, 10.6, 11.0], "RPBE": [13.0, 13.1, 13.1], "range": [3.5, 3.0, 2.5], "range_without_RPBE": [0.5, 0.5, 0.4]}}}, "in_rev-vdW-DF2": {"apart": {"NH3*": "N to 1 Mo", "I*": "I to 3 Mo", "HI*": "I to 3 Mo", "NH2*": "N to 2 Mo"}, "along_the_path": {"before": {"eV_against_the_top_on_the_structures_mesh": -0.56, "parting_N1–H3_Å": 1.05, "forming_H3–I5_Å": 2.49, "bonded": "N to 1 Mo"}, "top": {"eV_against_the_top_on_the_structures_mesh": 0.0, "parting_N1–H3_Å": 1.49, "forming_H3–I5_Å": 1.81, "bonded": "N to 2 Mo"}, "after": {"eV_against_the_top_on_the_structures_mesh": -0.32, "parting_N1–H3_Å": 3.26, "forming_H3–I5_Å": 1.65, "bonded": "N to 2 Mo"}}, "at_the_top": {"bonds_to_the_slab_Å": {"N1–Mo(s)": [2.19, 2.41]}, "own_bonds_Å": {"N1–H2": 1.03, "N1–H4": 1.03, "H3–I5": 1.81}, "bader_charge_e": -0.58, "bader_charges_e": {"N1": -1.18, "H2": 0.36, "H3": 0.19, "H4": 0.36, "I5": -0.31}, "work_function_eV": {"the_layer_alone": 4.12, "with_it": 4.68}, "wavenumbers_cm-1": "678i 21 39 65 215 282 454 518 674 864 1077 1100 1455 3262 3357", "to_the_nearest_spectators_Å": ["H4–I(l) 2.72", "H4–I(l) 2.93", "H2–I(l) 3.23"], "structure_Å": "N1 0.00 0.00 1.79; H2 0.46 -0.85 2.16; H3 -0.93 -0.07 2.95; H4 0.41 0.82 2.26; I5 -1.47 -0.12 4.68; Mo(s) 1.59 0.15 -0.01; Mo(s) -1.08 0.16 -0.11; I(l) -0.24 3.46 2.25; I(l) 3.34 0.80 2.24; I(l) -0.30 -3.99 2.21"}}, "notes": ["Where a top lies below the reactants or the products, the barrier is only the rise to the higher of those."], "doubts": ["Some of these results are doubtful; see the notes after them."], "notes_on_the_results": {"doubts": ["In rev-vdW-DF2 1 of 5 starts of HI* on the clean face didn't stay as they were. The lowest of those became H* + I*, 2.49 eV below the given state, which may be short-lived."]}, "run_times": ["a search for a fragment's layers with the learned potential PET-MAD (74 atoms): 528 s on 16 vCPUs (AMD EPYC).", "anneals by molecular dynamics, and relaxations with a learned potential, and not DFT (71 atoms): 73 s on one shared H100.", "relaxations with a learned potential, and not DFT (71 atoms): 1 s on one shared H100.", "rev-vdW-DF2 relaxation of a slab in our DFT code, 4 runs (71 atoms): 49 to 97 s each on 16 vCPUs (AMD EPYC).", "rev-vdW-DF2 single point on a slab in our DFT code, with a search for lower electronic states, 4 runs (71 to 76 atoms): 24 to 939 s each on 16 vCPUs (AMD EPYC, Intel Xeon).", "a search for a fragment's poses with the learned potential PET-MAD (68 atoms): 48 s on 16 vCPUs (AMD EPYC).", "a search for a step's saddles with the learned potential PET-MAD, 2 runs (69 to 76 atoms): 834 to 1,156 s each on 16 vCPUs (AMD EPYC).", "a search for a fragment's poses among spectators with the learned potential PET-MAD (75 atoms): 252 s on 16 vCPUs (Intel Xeon).", "rev-vdW-DF2 search for a saddle and its ends in our DFT code, with the learned potential PET-MAD choosing the steps (76 atoms): 617 s on 16 vCPUs (AMD EPYC).", "r²SCAN+rVV10 single point on a slab in our DFT code, with a search for lower electronic states, 2 runs (71 to 76 atoms): 247 to 271 s each on 16 vCPUs (AMD EPYC, Intel Xeon).", "optB88-vdW single point on a slab in our DFT code, with a search for lower electronic states, 2 runs (71 to 76 atoms): 50 to 132 s each on 16 vCPUs (AMD EPYC, Intel Xeon).", "RPBE single point on a slab in our DFT code, with a search for lower electronic states, 2 runs (71 to 76 atoms): 38 to 39 s each on 16 vCPUs (AMD EPYC).", "rev-vdW-DF2 force constants of an adsorbate by finite differences in our DFT code (76 atoms): 522 s on 16 vCPUs (AMD EPYC)."]}